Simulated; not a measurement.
{"formula": "MgGaAlO4", "space_group": "P4_122", "property": "electronic permittivity and Born charges", "method": {"name": "HSE06 perturbation theory, with the ions held, on the structure from r²SCAN", "program": "dft", "known_error": "In our tests of HSE06 on 19 crystals without moments, the electronic permittivity was typically 2% from the measured one, and at worst 35% too low."}, "notes": ["The indices and the reflectance, at normal incidence, hold well below the gap and above the vibrations, and the polarisability is by Clausius and Mossotti's relation.", "Tensors have x along a and y in the plane of a and b, and a Born tensor is that of the atom at its site's listed position, with a row for each direction of the field. An element's sites are numbered in the structure's order.", "The structure's stability wasn't tested in HSE06.", "The remaining notes are on the crystal's structure and ground state.", "The gap in r²SCAN is typically 20 to 30% too narrow, by our tests."], "caution": "Some of these results are doubtful; see the notes after them.", "values": {"electronic_permittivity": 3.17, "refractive_index": 1.78, "principal_refractive_indices": [1.78, 1.78, 1.78], "birefringence": 0.0, "reflectance_below_the_gap": 0.079, "electronic_polarisability_Å3_per_formula_unit": 6.81, "electronic_permittivity_tensor": [[3.17, 0, 0], [0, 3.17, 0], [0, 0, 3.17]], "born_charges_e": [{"site": "Mg", "mean": 2.0, "tensor": [[2.14, 0, -0.08], [0, 1.88, 0], [-0.06, 0, 2.0]]}, {"site": "Ga", "mean": 3.12, "tensor": [[3.03, 0, 0.09], [0, 3.21, 0], [0.11, 0, 3.13]]}, {"site": "Al", "mean": 2.89, "tensor": [[2.9, -0.03, 0.14], [-0.03, 2.9, -0.14], [-0.1, 0.1, 2.89]]}, {"site": "O1", "mean": -1.99, "tensor": [[-2.29, -0.17, -0.28], [-0.22, -1.85, -0.04], [-0.24, 0, -1.83]]}, {"site": "O2", "mean": -2.02, "tensor": [[-1.79, 0.2, -0.01], [0.15, -2.1, -0.21], [-0.06, -0.24, -2.18]]}]}, "structure": {"cell": {"a": 5.774, "c": 8.158}, "sites": [["Mg", "4a", 0, 0.2442, 0], ["Ga", "4b", 0.5, 0.2418, 0], ["Al", "4c", 0.2535, 0.2535, 0.375], ["O", "8d", 0.0036, 0.2579, 0.7477], ["O", "8d", 0.2579, 0.4927, 0.9932]], "relaxed_in": "r²SCAN", "starting_structure": "a calculated one from the Open Quantum Materials Database"}, "ground_state": {"method": "r²SCAN", "program": "dft", "energy_above_hull_meV_per_atom": 55, "magnetic_order": "none"}, "notes_on_the_results": {"notes": ["Those differ slightly, which adds to the error of any difference between the runs, and can by itself fail a check.", "The field's k-mesh was a little too coarse. So HSE06's response is corrected by two thirds of the change that r²SCAN shows from that mesh to a converged one, since HSE06's electronic permittivity changed by about that share in our tests. Uncorrected, the mean electronic permittivity is 3.14.", "The remaining notes are on the crystal's structure and ground state.", "The crystal lies 55 meV per atom above another structure of this formula, one from OQMD in space group P4_122 too but with its atoms arranged differently."]}, "run_times": {"this_property": ["HSE06 single point (28 atoms, 8 k-points): 12 s on 16 vCPUs (Intel Xeon).", "HSE06 DFPT permittivity and Born charges with their ground state (28 atoms, 8 k-points): 4.3 min on 16 vCPUs (Intel Xeon).", "r²SCAN DFPT permittivity and Born charges with their ground state (28 atoms, 8 k-points): 57 s on 4 vCPUs (AMD EPYC).", "r²SCAN DFPT permittivity and Born charges with their ground state (28 atoms, 36 k-points, further k-points of its own for the field's response): 13 s on 16 vCPUs (Intel Xeon).", "Together these used 79 vCPU-minutes."]}}